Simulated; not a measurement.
{"material": "HfS₂ on MoSSe", "family": "stacked monolayers of transition-metal dichalcogenides", "design": {"first": "MoSSe", "second": "HfS2"}, "what": "The band offsets of one monolayer on another. The barrier for an electron is the second sheet's conduction edge less the first's, and for a hole the first's valence edge less the second's. Where a sheet's two faces are of different elements, the one named last faces the other sheet. A polar sheet's free structure may be given either way up. No sheet's stability was tested. Structures are Cartesian, in Å.", "method": "Each free sheet is relaxed in r²SCAN+rVV10 within its structure type, after a rough relaxation in PBEsol. Its band edges against the vacuum are HSE06's, with r²SCAN's shift by spin–orbit coupling. A slightly strained common cell, relaxed in r²SCAN+rVV10, adds the dipole that joining makes. It stands for a twisted or incommensurate stack, on which the spacing and binding depend. The sheets' mixing of states and screening of each other are left out, as are excitons, and an alloy is one ordered cell. All is in VASP, without spin polarisation.", "check_against_measurements": {"summary": "Five measured barriers for electrons, all between dichalcogenides of Mo, W or Pt, were missed by 0.07 eV on average, and the difference between two that share a sheet by 0.13 eV, against 0.29 for predicting no change. Three are differences of excitons' energies that neglect their binding, so are probably too small (Baranowski 2017, Catanzaro 2023, Zhao 2024), one is converted from a valence offset (Li 2021, with Goryca 2019's gaps), and the only one from tunnelling spectra was missed by 0.26 eV (Zhang 2025). No polar sheet, no sheet of Zr, Hf or Pd, and no gap or binding energy was checked.", "properties": {"barrier for electrons": {"bar": "missed, with only five measured junctions and four independent changes, where it asks for six of each (their error in a change was 0.13 eV, against 0.29 for predicting none)", "least_change_taken_as_resolved": "0.3 eV"}}, "failed": {"barrier for holes": "an error in a change of 1.12 eV, against a bar of 0.35 and 1.07 for predicting no change, mostly through three doubtful measurements among nine"}}, "first": {"name": "MoSSe", "formula": "MoSeS", "structure_type": "trigonal prisms, like MoS₂", "edges_against_the_facing_vacuum_eV": {"r2SCAN": {"valence": -5.475, "conduction": -3.816}, "HSE06": {"valence": -5.696, "conduction": -3.662}, "HSE06_with_spin_orbit_shift": {"valence": -5.606, "conduction": -3.668}}, "edges_in_this_cell's_zone": ["K", "K"], "gap_eV": 1.938, "least_direct_gap_eV": 1.938, "vacuum_rise_from_far_to_facing_side_eV": -0.748, "before_relaxing": {"symbols": ["S", "Mo", "Se"], "cell": [[3.1571, 0.0, 0.0], [-1.57855, 2.734129, 0.0], [0.0, 0.0, 17.374148]], "positions": [[-0.0, 1.822753, 7.0], [0.0, 0.0, 8.576602], [-0.0, 1.822753, 10.374148]]}, "relaxed": {"symbols": ["S", "Mo", "Se"], "cell": [[3.239897, 0.0, 0.0], [-1.619949, 2.805833, 0.0], [0.0, 0.0, 17.215508]], "positions": [[-0.0, 1.870555, 7.0], [-0.0, 0.0, 8.522285], [-0.0, 1.870555, 10.215508]]}}, "second": {"name": "HfS2", "formula": "HfS2", "structure_type": "octahedra, like CdI₂", "edges_against_the_facing_vacuum_eV": {"r2SCAN": {"valence": -6.692, "conduction": -5.065}, "HSE06": {"valence": -6.999, "conduction": -4.911}, "HSE06_with_spin_orbit_shift": {"valence": -6.925, "conduction": -4.918}}, "edges_in_this_cell's_zone": ["Γ", "M"], "gap_eV": 2.007, "least_direct_gap_eV": 2.883, "vacuum_rise_from_far_to_facing_side_eV": 0.0, "before_relaxing": {"symbols": ["S", "Hf", "S"], "cell": [[3.6465, 0.0, 0.0], [-1.82325, 3.157962, 0.0], [0.0, 0.0, 16.877623]], "positions": [[-0.0, 2.105308, 7.0], [0.0, 0.0, 8.438812], [1.82325, 1.052654, 9.877623]]}, "relaxed": {"symbols": ["S", "Hf", "S"], "cell": [[3.628752, 0.0, 0.0], [-1.814376, 3.142591, 0.0], [0.0, 0.0, 16.875097]], "positions": [[-0.0, 2.095061, 7.0], [-0.0, 0.0, 8.437548], [1.814376, 1.04753, 9.875097]]}}, "alignment": "type II, with electrons in HfS₂ and holes in MoSSe, 0.74 eV apart", "barriers_from_first_into_second_eV": {"electron": -1.193, "hole": 1.262}, "stack": {"principal_strains": [[-0.0149, -0.0149], [0.0156, 0.0156]], "spacing_A": 3.431, "rigid_binding_meV_per_A2": 15.7, "rise_of_second_sheet_by_the_dipole_eV": 0.057, "before_relaxing": {"symbols": ["S", "Mo", "Se", "S", "Mo", "Se", "S", "Mo", "Se", "S", "Mo", "Se", "S", "Hf", "S", "S", "Hf", "S", "S", "Hf", "S"], "cell": [[6.38323, 0.0, 0.0], [-3.191616, 5.528039, 0.0], [0.0, 0.0, 23.429605]], "positions": [[0.0, 1.842679, 7.0], [0.0, 0.0, 8.522285], [0.0, 1.842679, 10.215508], [-1.595808, 4.606699, 7.0], [-1.595808, 2.76402, 8.522285], [-1.595808, 4.606699, 10.215508], [3.191615, 1.842679, 7.0], [3.191615, 0.0, 8.522285], [3.191615, 1.842679, 10.215508], [1.595807, 4.606699, 7.0], [1.595807, 2.76402, 8.522285], [1.595807, 4.606699, 10.215508], [2.437743, 0.17, 16.429605], [3.501615, 2.01268, 14.992057], [1.373872, 2.01268, 13.554508], [-0.753872, 2.012679, 16.429605], [0.309999, 3.855359, 14.992057], [-1.817744, 3.85536, 13.554508], [2.437743, 3.855359, 16.429605], [0.31, 0.17, 14.992057], [4.565487, 0.17, 13.554508]]}, "relaxed": {"symbols": ["S", "Mo", "Se", "S", "Mo", "Se", "S", "Mo", "Se", "S", "Mo", "Se", "S", "Hf", "S", "S", "Hf", "S", "S", "Hf", "S"], "cell": [[6.38323, 0.0, 0.0], [-3.191616, 5.528039, 0.0], [0.0, 0.0, 23.509646]], "positions": [[-0.000227, 1.842899, 7.001186], [-0.000466, 0.000551, 8.539402], [-0.003541, 1.843192, 10.253376], [-1.595165, 4.60753, 7.0], [-1.596131, 2.764935, 8.540025], [-1.5938, 4.611242, 10.246506], [3.192287, 1.843016, 7.000738], [3.193668, 0.000932, 8.539417], [3.193318, 1.843389, 10.255192], [1.596493, 4.60591, 7.000293], [1.595854, 2.762189, 8.540541], [1.59712, 4.601681, 10.250358], [2.43738, 0.17022, 16.508787], [3.50204, 2.012924, 15.097688], [1.373142, 2.012587, 13.68003], [-0.752926, 2.012605, 16.509646], [0.310152, 3.85489, 15.096846], [-1.819956, 3.850969, 13.68576], [2.436925, 3.85584, 16.509075], [0.309849, 0.170375, 15.096219], [4.563668, 0.171792, 13.682299]]}}, "run_times": ["r²SCAN+rVV10 relaxation of a free sheet in VASP, on 10×10 k-points (3 atoms): 259 s on 16 vCPUs (AMD EPYC).", "r²SCAN and HSE06 bands of a free sheet in VASP, on 18×18 k-points, 2 runs (3 atoms): 206 to 279 s each on 16 vCPUs (Intel Xeon).", "r²SCAN bands of a free sheet with spin–orbit coupling in VASP, on 36×36 k-points, 2 runs (3 atoms): 435 to 525 s each on 16 vCPUs (AMD EPYC, Intel Xeon).", "r²SCAN+rVV10 relaxation of a free sheet in VASP, on 9×9 k-points (3 atoms): 265 s on 16 vCPUs (Intel Xeon).", "r²SCAN+rVV10 search for the stack's spacing in VASP, on 4×4 k-points (21 atoms): 1,315 s on 16 vCPUs (Intel Xeon).", "r²SCAN+rVV10 relaxation of the stack in VASP, on 4×4 k-points (21 atoms): 668 s on 16 vCPUs (Intel Xeon).", "r²SCAN+rVV10 energy and dipole of the stack in VASP, on 4×4 k-points (21 atoms): 684 s on 16 vCPUs (AMD EPYC).", "r²SCAN+rVV10 energy and dipole of the stack's lower sheet in VASP, on 4×4 k-points (12 atoms): 186 s on 16 vCPUs (Intel Xeon).", "r²SCAN+rVV10 energy and dipole of the stack's upper sheet in VASP, on 4×4 k-points (9 atoms): 302 s on 16 vCPUs (AMD EPYC)."]}